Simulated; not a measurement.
{"formula": "RbPaS3", "space_group": "Pm-3m", "property": "point defect", "of": {"defect": "P on S's site"}, "method": {"name": "r²SCAN+rVV10 supercell at one k-point, searched from several starting structures in PBEsol, corrected for its size, and set against HSE06's band edges", "program": "VASP 6.6.1, with our DFT code for the band edges and the permittivity, and pydefect 0.10.1 for the correction", "known_error": "Twenty-four acceptors' levels were 0.26 eV from measured ones on average, and mostly too deep; formation energies were 0.5 eV off for Schottky and Frenkel pairs, nearly all in halides, and a like calculation of neutral oxygen vacancies was 0.8 eV off."}, "notes": ["Charges from +3 to −1 were calculated, in a supercell of 50 atoms whose images lie 11.7 Å apart. There, at one mean-value k-point, away from Γ, VASP relaxed 18 defect structures with PBEsol, and then, with r²SCAN+rVV10, the best at each charge that the defect held. A relaxation stops, often at its first step in the second functional, once it is predicted to gain under 4 meV more in the first or 8 meV in the second, and that gain is counted. One that runs out of steps may have up to 50 meV left. The size correction (after Kumagai and Oba) uses a static permittivity of 26.", "The remaining notes are on the crystal's structure and ground state.", "Few compounds of Pa have been made, so a missing competing phase is likelier than usual.", "The gap in r²SCAN+rVV10 is typically 20 to 30% too narrow, by our tests.", "With spin–orbit coupling a gap in r²SCAN+rVV10 is usually too narrow, so it needn't be nearer the real one than the gap without."], "caution": "Some of these results are doubtful; see the notes after them.", "values": {"host_band_gap_eV": 2.12, "stable_charges": [3, 2, 1, 0, -1], "transition_levels": [{"charges": "+3/+2", "above_valence_band_eV": 0.07, "below_conduction_band_eV": 2.05}, {"charges": "+2/+1", "above_valence_band_eV": 0.56, "below_conduction_band_eV": 1.57}, {"charges": "+1/0", "above_valence_band_eV": 0.78, "below_conduction_band_eV": 1.34}, {"charges": "0/-1", "above_valence_band_eV": 0.85, "below_conduction_band_eV": 1.27}], "formation_energy_with_fermi_level_at_valence_band_top_eV": {"+3": 0.18, "+2": 0.25, "+1": 0.81, "0": 1.59, "-1": 2.44}, "formation_energy_with_fermi_level_in_mid_gap_eV": 1.38, "growth_for_these_energies": {"favours_the_defect": "most", "chemical_potentials_from_elements_at_0_K_eV": {"P": -0.02, "S": -1.28}, "in_equilibrium_with": ["solid Rb₃PaS₄ (structure by analogy)", "solid PaP₂ from the Materials Project", "solid RbP₅ from OQMD"]}, "unpaired_electrons": {"+3": 0, "+2": 1, "+1": 0, "0": 1, "-1": 0}, "capture_of_a_carrier": {"charge_before": 0, "captures": "electron", "zero_phonon_line_eV": 1.27, "relaxation_energy_eV": 0.4, "mean_phonon_energy_meV": 26, "huang_rhys_factor": 15.4, "classical_barrier_to_nonradiative_capture_eV": 0.47, "emission_peak_if_radiative_eV": 0.87, "emission_width_at_300_K_eV": 0.35}}, "structure": {"cell": {"a": 5.238}, "sites": [["Rb", "1a", 0, 0, 0], ["Pa", "1b", 0.5, 0.5, 0.5], ["S", "3c", 0, 0.5, 0.5]], "relaxed_in": "r²SCAN+rVV10", "starting_structure": "a calculated one from the Open Quantum Materials Database"}, "ground_state": {"method": "r²SCAN+rVV10", "program": "our DFT code", "energy_above_hull_meV_per_atom": 0, "magnetic_order": "none"}, "notes_on_the_results": {"notes": ["Aligned by the mean electrostatic potential, HSE06's valence-band top lies 0.27 eV below r²SCAN+rVV10's, and its conduction-band bottom 0.33 eV above r²SCAN+rVV10's, whose gap is 1.52 eV with the supercell's settings. These values leave out spin–orbit coupling, which narrows the ground state's gap by 0.28 eV. Unless it is said below, a deep level stays put while those edges move, so its depth changes by that edge's shift.", "At a charge of −1, it has 2 Pa at 2.61 Å, where S had 2 Pa at 2.62 Å. At a charge of 0, with one unpaired electron and 49% of the atoms' spin on one P, it has 2 Pa at 2.66 Å, where S had 2 Pa at 2.62 Å. At a charge of +1, it has 1 S at 2.17 Å and 2 Pa at 2.69 to 2.80 Å, where S had 2 Pa at 2.62 Å, and lies 0.8 Å off the site, and one S atom has moved 1.0 Å towards the defect's site. At a charge of +2, with one unpaired electron and 48% of the atoms' spin on one P, it has 1 S at 2.09 Å and 1 Pa at 2.74 Å, where S had 2 Pa at 2.62 Å (of which 1 Pa is now 2.93 Å away), and lies 0.6 Å off the site, and one S atom has moved 1.3 Å towards the defect's site. At a charge of +3, it has 1 S at 2.03 Å and 1 Pa at 2.76 Å, where S had 2 Pa at 2.62 Å (of which 1 Pa is now 2.92 Å away), and lies 0.5 Å off the site, and one S atom has moved 1.4 Å towards the defect's site.", "At a charge of 0 the defect can capture an electron from the conduction-band bottom, which frees 1.27 eV. The atoms then move, by 3.2 amu^½ Å in mass-weighted distance, and give 0.40 eV to phonons, so the emission peaks at 0.87 eV. Of that relaxation, 0.16 eV is the correction for the cell's size, mostly for the ions' polarisation beyond it. The motion and its forces are only those within the cell. By the forces that set off that motion, the phonons' mean energy is 26 meV, and so the Huang–Rhys factor is 15. That makes the band 0.24 eV wide at half its height in the cold, and 0.35 eV at 300 K. The two states' parabolas cross 0.47 eV up, which is the classical barrier to capture without light. Any error in HSE06's gap passes into these energies. Stiff modes rule the phonons' mean energy, so the Huang–Rhys factor is a lower bound. The electron is taken from its band's edge, though by this method it first traps itself in this crystal, by 0.21 eV, which would lower the zero-phonon line by as much. In our tests in GaN, this method's emission peaks were 0.15 to 0.9 eV too low.", "Much of the conduction-band bottom lies on Pa, whose 5f levels r²SCAN+rVV10 misplaces, so the defect's levels are less sure than usual. That near the valence-band top, and at so high a charge, (+3/+2) may not lie in the gap at all, given the error of the correction for the cell's size.", "The level (+3/+2) lies inside r²SCAN's own valence band, and would leave the gap if it moved with that edge to HSE06's. The charges +1 and 0 are stable by 0.11 eV at most, which is within this method's error, so they may not all be stable. Only the nearest neighbours are listed, so longer bonds may be left out."]}, "run_times": {"this_property": ["Our DFT code, r²SCAN single point, 2 runs (5 atoms): 4 s (54 k-points) and 6 s (256 k-points) on 4 vCPUs (AMD EPYC).", "Our DFT code, r²SCAN single point with band energies, 3 runs (5 atoms): from 4 s (54 k-points, bands at 9 k-points) to 6 s (128 k-points, bands at 4 k-points) on 4 vCPUs, summing to 16 s.", "Our DFT code, HSE06 single point (5 atoms, 54 k-points): 8 s on 16 vCPUs (Intel Xeon).", "Our DFT code, r²SCAN DFPT Γ-point phonons, permittivity and Born charges with their ground state (5 atoms, 5×5×5 k-mesh, 6×6×6 k-mesh for the field's response in a reduced basis, 10×10×10 k-mesh for the sum of the electric susceptibility): 2.3 min on 4 vCPUs (Intel Xeon).", "pydefect, finite-size charge corrections, 29 runs: 1 to 3 s each on 4 vCPUs (AMD EPYC), summing to 65 s.", "Its runs, timed or not, include those on the perfect crystal, and any on an element, but not those behind its hull of competing phases."]}}